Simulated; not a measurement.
{"material": "amorphous SiO₂/largely crystalline HfO₂ with an oxide layer of 75% Rb and 25% Y", "family": "dipole layers between amorphous silica and largely crystalline hafnia", "design": {"dopant": "Rb", "codopant": "Y", "share": 25}, "added_cations_1e14_per_cm2": {"Rb": 5.44, "Y": 1.81}, "method": "Learned potentials made this structure. NEP89 quenched the two films, and PET-MAD relaxed them, and then, with every mass set to 25 u, melted the middle of the stack at 5000 K, held it at 3200 K for 4.5 ps, cooled it to 1400 K in 9 ps and then to 100 K, and relaxed it. r²SCAN at 500 eV (PAW, Γ point, dipole correction) then relaxed it for up to 12 steps, towards 0.12 eV/Å. Atoms tagged 0 stayed where the potentials put them, and those tagged 2 moved as one body. The undoped stacks' and crystalline oxides' values were calculated beforehand in the DFT code, with the same PAW files. A threshold shift is the vacuum step of a blank, which is the same stack with a layer of HfO₂, less this stack's.", "check_against_measurements": "This method missed its check: for six elements, differences between mean shifts were 0.32 V off, where 0.25 was allowed and predicting no change gives 0.44. That supports a large change's direction, and not its size. The other quantities are unchecked. No measured shift was compared for Rb. Measured with Y alone, in other stacks: −0.14 V for 0.1 nm of its oxide, and −0.22 V for 0.7 nm (Zheng et al., IEEE Transactions on Electron Devices, 2022).", "limits": "There is no silicon channel, gate metal or fixed charge, and the layer was put at the interface by hand. The potentials have no explicit long-range electrostatics. PET-MAD's energies favour large dipoles more than r²SCAN's do, so it probably exaggerates differences between layers. The slab's free faces can set its gap. The melt's height is fixed by an assumed volume for each oxide, which the added thickness mostly repeats.", "note": "This is one small glass. Its step scatters from glass to glass by 0.6 to 1.2 V, depending on the layer, so only the mean of many is a prediction. A state's shares are as the DFT code divides it among the atoms, and another division would give other shares.", "zero_of_the_shifts": "The blank only adds HfO₂ to HfO₂, which should shift nothing, yet its vacuum step lies 0.26 ± 0.05 V from that of the stack with no layer, for an unknown cause. So the zero of these shifts is unsure by about that much, and those from the blank were mostly more negative than the measured ones.", "threshold_shift_of_all_cells_V": {"mean": -1.668, "standard_error": 0.107, "cells": 122, "mean_from_the_stack_with_no_layer": -1.406}, "r2SCAN": {"vacuum_step_hafnia_less_silica_eV": -2.403, "slab_gap_eV": 2.127, "highest_filled_state_shares": {"O": 0.95, "Si": 0.04, "Hf": 0.0, "Rb": 0.01, "Y": 0.0}, "lowest_empty_state_shares": {"O": 0.4, "Si": 0.0, "Hf": 0.6, "Rb": 0.0, "Y": 0.0}, "threshold_shift_V": 1.008, "largest_force_left_eV_per_angstrom": 0.076, "dopants": {"Rb": {"effective_coordination_number": 5.02, "oxygen_bond_angstrom": 2.832, "share_of_its_oxygens_on_Si": 0.79, "share_of_its_oxygens_on_Hf": 0.25}, "Y": {"effective_coordination_number": 4.79, "oxygen_bond_angstrom": 2.267, "share_of_its_oxygens_on_Si": 0.1, "share_of_its_oxygens_on_Hf": 0.9}}, "Si_O_Si_bridges": 44, "oxygens_on_one_Si": 7, "O_O_bonds": 0}, "structure_from_the_learned_potentials": {"cell_angstrom": [10.5, 10.5, 29.0], "elements": "O O Si O Si O O O O O Si Si O O O O O O O Si O O Si O O O O O Si O O O O Si O Si O Si O O Si O O O Si O O O Si O Si Si Si Si Si O O O O O O O O O Si Si Si Si O Si O Si O O O Hf O O O O O O O Hf Hf O O O O O Hf Hf O O O O O O Hf Hf O O Hf O Hf O O Hf Hf O Hf Hf O O Hf O Hf O O Hf O O O O O O Hf O Hf O O Hf O O O Hf O Hf Hf O O Hf Hf O O O Rb Rb O O Rb O Rb Y Y O Rb Rb", "tags": "11101100100001111100010011001010101110101001101101000000001100000111111121221212111222211121221111211111122112211222122221212222112211121122211211111111111111", "positions_angstrom": [[3.468, 0.752, 9.914], [0.025, 4.05, 9.528], [1.987, 0.604, 9.318], [2.556, 7.418, 8.542], [0.576, 3.085, 10.734], [10.174, 8.37, 12.315], [2.048, 0.667, 7.715], [3.734, 3.728, 5.781], [1.433, 9.617, 9.67], [0.396, 8.59, 7.497], [4.088, 7.032, 8.192], [5.14, 9.681, 6.663], [4.251, 5.845, 7.104], [10.248, 3.065, 12.243], [7.633, 9.08, 12.279], [0.1, 5.804, 12.071], [0.336, 7.312, 9.894], [1.065, 4.708, 14.393], [7.866, 5.01, 7.392], [4.957, 4.532, 6.466], [5.914, 10.472, 7.864], [8.093, 0.095, 9.238], [1.022, 4.642, 8.355], [4.654, 8.32, 7.402], [6.078, 1.438, 10.16], [6.477, 8.714, 9.971], [7.579, 8.41, 7.693], [7.849, 2.363, 8.132], [8.975, 1.874, 12.382], [9.134, 9.117, 5.621], [8.594, 2.0, 10.82], [1.551, 3.405, 7.443], [7.165, 4.052, 9.774], [1.189, 8.236, 8.845], [8.87, 5.026, 13.983], [10.308, 4.894, 13.401], [3.62, 8.086, 11.695], [7.139, 3.821, 8.212], [3.867, 5.41, 11.534], [9.204, 5.132, 5.249], [3.142, 4.379, 10.517], [6.347, 9.361, 5.587], [3.873, 10.435, 5.989], [2.362, 5.026, 9.24], [7.151, 7.94, 11.195], [7.524, 7.031, 5.506], [6.014, 6.977, 11.849], [0.954, 1.631, 10.095], [2.306, 0.413, 6.131], [4.18, 3.245, 10.082], [7.704, 5.474, 5.844], [7.001, 9.549, 8.687], [0.225, 5.644, 5.637], [2.143, 3.384, 5.901], [7.676, 8.526, 6.068], [5.615, 3.677, 7.683], [6.231, 4.824, 5.437], [2.024, 1.841, 5.398], [4.809, 6.69, 9.568], [1.949, 3.667, 11.377], [0.423, 7.21, 5.181], [0.58, 5.734, 7.231], [1.295, 9.807, 5.466], [1.266, 4.502, 5.072], [0.193, 8.676, 5.906], [4.468, 6.911, 11.167], [10.032, 7.103, 11.275], [7.594, 1.648, 9.582], [8.452, 7.014, 10.914], [9.094, 9.424, 12.954], [9.692, 0.396, 12.593], [4.56, 1.749, 10.651], [9.207, 6.966, 22.093], [3.95, 5.697, 20.198], [7.458, 9.719, 23.866], [5.71, 8.43, 23.487], [3.949, 0.246, 20.329], [2.212, 4.446, 21.903], [2.109, 0.486, 18.117], [3.962, 2.036, 23.925], [7.272, 3.116, 19.75], [5.784, 5.534, 18.133], [3.984, 3.22, 19.295], [9.214, 3.187, 23.491], [0.459, 0.602, 22.392], [5.716, 4.438, 21.906], [0.463, 2.036, 23.92], [5.345, 0.838, 18.072], [0.43, 0.515, 20.216], [0.511, 3.098, 19.993], [9.208, 8.431, 23.485], [9.32, 9.723, 19.8], [3.955, 9.72, 23.861], [7.459, 7.278, 23.913], [9.306, 2.806, 18.099], [3.61, 0.519, 15.897], [3.199, 8.591, 18.642], [3.926, 3.437, 16.155], [7.459, 5.847, 22.387], [0.4, 1.797, 18.453], [7.508, 0.101, 20.152], [5.816, 8.149, 18.83], [5.672, 10.091, 19.516], [2.12, 5.759, 18.311], [2.186, 9.837, 19.817], [3.957, 7.28, 23.913], [3.96, 4.475, 23.859], [2.21, 4.248, 19.717], [0.181, 6.856, 18.77], [0.455, 9.721, 23.857], [3.958, 5.849, 22.387], [7.437, 6.836, 18.408], [7.406, 5.642, 20.244], [7.464, 2.034, 23.928], [3.96, 0.602, 22.399], [0.461, 4.477, 23.854], [4.108, 6.825, 18.391], [5.713, 9.689, 21.908], [2.21, 6.968, 22.089], [5.714, 3.184, 23.493], [2.212, 1.716, 22.105], [9.681, 10.416, 17.894], [5.709, 6.962, 22.096], [0.672, 8.494, 19.833], [2.207, 9.692, 21.903], [9.212, 4.441, 21.903], [2.212, 3.188, 23.489], [5.713, 1.713, 22.111], [3.71, 1.855, 17.36], [8.107, 7.773, 16.807], [9.21, 1.717, 22.107], [7.461, 0.599, 22.4], [0.489, 5.584, 20.291], [8.783, 9.23, 14.515], [3.618, 6.897, 16.454], [2.208, 8.432, 23.482], [8.848, 7.878, 19.393], [5.71, 4.255, 19.81], [0.459, 5.851, 22.381], [7.464, 4.475, 23.861], [9.204, 9.692, 21.906], [9.046, 4.062, 19.711], [9.722, 9.086, 16.304], [0.46, 7.281, 23.909], [0.572, 7.741, 16.999], [7.938, 2.158, 13.507], [5.907, 0.325, 13.949], [7.727, 3.38, 15.962], [9.144, 5.534, 18.265], [0.822, 9.856, 15.445], [2.459, 2.289, 13.863], [4.406, 1.641, 12.22], [6.821, 6.932, 14.567], [2.396, 4.914, 16.206], [2.53, 9.249, 16.493], [1.814, 3.1, 17.727], [6.456, 4.14, 12.177], [2.082, 9.868, 12.454]]}, "structure_after_r2SCAN": {"cell_angstrom": [10.5, 10.5, 29.0], "elements": "O O Si O Si O O O O O Si Si O O O O O O O Si O O Si O O O O O Si O O O O Si O Si O Si O O Si O O O Si O O O Si O Si Si Si Si Si O O O O O O O O O Si Si Si Si O Si O Si O O O Hf O O O O O O O Hf Hf O O O O O Hf Hf O O O O O O Hf Hf O O Hf O Hf O O Hf Hf O Hf Hf O O Hf O Hf O O Hf O O O O O O Hf O Hf O O Hf O O O Hf O Hf Hf O O Hf Hf O O O Rb Rb O O Rb O Rb Y Y O Rb Rb", "tags": "11101100100001111100010011001010101110101001101101000000001100000111111121221212111222211121221111211111122112211222122221212222112211121122211211111111111111", "positions_angstrom": [[3.478, 0.716, 9.9], [0.014, 4.039, 9.516], [1.994, 0.59, 9.306], [2.556, 7.418, 8.542], [0.58, 3.071, 10.703], [10.208, 8.281, 12.271], [2.048, 0.667, 7.715], [3.734, 3.728, 5.781], [1.433, 9.608, 9.675], [0.396, 8.59, 7.497], [4.088, 7.032, 8.192], [5.14, 9.681, 6.663], [4.251, 5.845, 7.104], [10.26, 3.049, 12.247], [7.69, 9.025, 12.173], [0.064, 5.706, 12.017], [0.366, 7.268, 9.869], [1.074, 4.607, 14.291], [7.866, 5.01, 7.392], [4.957, 4.532, 6.466], [5.914, 10.472, 7.864], [8.054, 0.111, 9.276], [1.022, 4.642, 8.355], [4.654, 8.32, 7.402], [6.076, 1.434, 10.224], [6.462, 8.674, 9.939], [7.579, 8.41, 7.693], [7.849, 2.363, 8.132], [9.006, 1.805, 12.325], [9.134, 9.117, 5.621], [8.644, 2.026, 10.783], [1.551, 3.405, 7.443], [7.147, 3.968, 9.786], [1.189, 8.236, 8.845], [8.875, 4.831, 13.917], [10.3, 4.706, 13.294], [3.729, 8.043, 11.847], [7.139, 3.821, 8.212], [3.861, 5.385, 11.542], [9.204, 5.132, 5.249], [3.132, 4.364, 10.514], [6.347, 9.361, 5.587], [3.873, 10.435, 5.989], [2.353, 5.026, 9.25], [7.178, 7.872, 11.117], [7.524, 7.031, 5.506], [6.078, 6.894, 11.805], [0.968, 1.619, 10.088], [2.306, 0.413, 6.131], [4.158, 3.228, 10.061], [7.704, 5.474, 5.844], [7.001, 9.549, 8.687], [0.225, 5.644, 5.637], [2.143, 3.384, 5.901], [7.676, 8.526, 6.068], [5.615, 3.677, 7.683], [6.231, 4.824, 5.437], [2.024, 1.841, 5.398], [4.782, 6.692, 9.586], [1.938, 3.652, 11.372], [0.423, 7.21, 5.181], [0.58, 5.734, 7.231], [1.295, 9.807, 5.466], [1.266, 4.502, 5.072], [0.193, 8.676, 5.906], [4.505, 6.87, 11.196], [10.044, 7.019, 11.224], [7.569, 1.694, 9.59], [8.476, 6.953, 10.827], [9.149, 9.397, 12.816], [9.776, 0.346, 12.428], [4.536, 1.741, 10.647], [9.335, 7.047, 21.857], [4.07, 5.787, 19.963], [7.585, 9.8, 23.631], [5.838, 8.511, 23.251], [4.076, 0.328, 20.095], [2.339, 4.528, 21.667], [2.216, 0.565, 17.89], [4.089, 2.117, 23.69], [7.4, 3.221, 19.504], [5.912, 5.627, 17.899], [4.117, 3.302, 19.099], [9.341, 3.269, 23.255], [0.586, 0.684, 22.156], [5.843, 4.519, 21.67], [0.591, 2.118, 23.684], [5.508, 0.935, 17.863], [0.554, 0.604, 19.994], [0.64, 3.182, 19.78], [9.336, 8.512, 23.249], [9.445, 9.807, 19.573], [4.082, 9.802, 23.625], [7.586, 7.36, 23.678], [9.447, 2.918, 17.869], [3.758, 0.522, 15.729], [3.332, 8.67, 18.408], [4.054, 3.459, 15.944], [7.587, 5.928, 22.151], [0.525, 1.896, 18.236], [7.634, 0.187, 19.934], [5.936, 8.241, 18.613], [5.805, 10.177, 19.295], [2.24, 5.834, 18.069], [2.314, 9.922, 19.569], [4.084, 7.362, 23.677], [4.087, 4.557, 23.623], [2.34, 4.329, 19.474], [0.301, 6.946, 18.535], [0.582, 9.803, 23.622], [4.085, 5.931, 22.151], [7.561, 6.941, 18.199], [7.529, 5.735, 20.022], [7.591, 2.115, 23.692], [4.087, 0.684, 22.163], [0.588, 4.558, 23.618], [4.228, 6.903, 18.143], [5.841, 9.77, 21.672], [2.338, 7.05, 21.853], [5.841, 3.266, 23.258], [2.34, 1.798, 21.869], [9.789, 10.536, 17.686], [5.836, 7.044, 21.861], [0.794, 8.592, 19.588], [2.334, 9.774, 21.667], [9.339, 4.523, 21.668], [2.34, 3.269, 23.253], [5.84, 1.794, 21.876], [3.837, 1.888, 17.146], [8.257, 7.898, 16.65], [9.338, 1.798, 21.871], [7.588, 0.681, 22.164], [0.612, 5.674, 20.054], [8.846, 9.285, 14.384], [3.721, 6.97, 16.23], [2.336, 8.514, 23.246], [8.971, 7.959, 19.211], [5.838, 4.354, 19.571], [0.586, 5.933, 22.145], [7.591, 4.556, 23.626], [9.331, 9.773, 21.67], [9.18, 4.164, 19.47], [9.853, 9.215, 16.105], [0.587, 7.362, 23.673], [0.702, 7.859, 16.779], [7.96, 1.972, 13.463], [5.863, 0.134, 13.711], [7.61, 3.178, 15.865], [9.27, 5.637, 18.042], [0.94, 9.985, 15.228], [2.325, 2.138, 13.831], [4.332, 1.647, 12.212], [7.075, 6.841, 14.434], [2.524, 4.947, 15.946], [2.647, 9.25, 16.231], [1.957, 3.181, 17.522], [6.429, 4.022, 12.192], [2.112, 9.839, 12.342]]}, "run_times": ["melt and quench of 2 cells with the learned potential PET-MAD, 64 runs (158 atoms): 3,027 to 5,849 s each on 4 vCPUs (AMD EPYC).", "r²SCAN relaxation, 123 runs (158 atoms): 144 to 1,060 s each on 16 vCPUs (AMD EPYC, Intel Xeon).", "HSE06 single point, 4 runs (158 atoms): 428 to 952 s each on 16 vCPUs (AMD EPYC, Intel Xeon)."]}